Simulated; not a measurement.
{"formula": "ScOI", "space_group": "C2/m", "property": "spin–orbit splittings at the band edges", "method": {"name": "r²SCAN with spin–orbit coupling", "program": "dft", "known_error": "In our tests on 11 semiconductors with no atom heavier than tellurium, r²SCAN's split-off energies were typically 5% under the measured ones (in Carrier and Wei, arXiv:cond-mat/0403409), while its gaps are usually too narrow, and its spin splittings have had only one test against measurement (Sakano et al., arXiv:1205.3005)."}, "notes": ["The bands, and so the gap, were made self-consistent with spin–orbit coupling, with no atom moved.", "The crystal has an inversion, which with time reversal keeps every level twofold, so no band's spins are split.", "Coordinates of k are in the reciprocal axes of the conventional cell.", "The remaining notes are on the crystal's structure and ground state.", "The gap in r²SCAN+rVV10 is typically 20 to 30% too narrow, by our tests.", "With spin–orbit coupling a gap in r²SCAN+rVV10 is usually too narrow, so it needn't be nearer the real one than the gap without."], "caution": "The crystal's structure or ground state is in some doubt; see the notes after the results.", "values": {"r²SCAN_gap_without_the_coupling_eV": 2.32, "r²SCAN_gap_with_the_coupling_eV": 2.18, "valence_top_at": "Γ", "conduction_bottom_at": "near k = (0, 0.5, 0.5)", "valence_spin_splitting_meV": 0, "valence_spin_splitting_coefficient_α_eV_Å": 0, "conduction_spin_splitting_meV": 0, "conduction_spin_splitting_coefficient_α_eV_Å": 0}, "structure": {"cell": {"a": 19.325, "b": 3.853, "c": 7.195, "beta": 93.51}, "sites": [["Sc", "4i", 0.1998, 0, 0.1174], ["Sc", "4i", 0.2012, 0, 0.616], ["O", "4i", 0.2553, 0, 0.372], ["O", "4i", 0.2555, 0, 0.8799], ["I", "4i", 0.0834, 0, 0.8436], ["I", "4i", 0.3978, 0, 0.6489]], "relaxed_in": "r²SCAN+rVV10", "starting_structure": "a calculated one from the Materials Project"}, "ground_state": {"method": "r²SCAN+rVV10", "program": "dft", "energy_above_hull_meV_per_atom": 0, "magnetic_order": "none"}, "notes_on_the_results": {"notes": ["Without the coupling, neither edge is a threefold level that lies clear of the other bands, so no split-off energy is given.", "The remaining notes are on the crystal's structure and ground state.", "Learned potentials relaxed some other structures of this formula and put them higher, and DFT didn't calculate them, so one may still be lower."]}, "run_times": {"this_property": ["r²SCAN single point, 2 runs (12 atoms): 13 s (36 k-points) and 25 s (144 k-points) on 4 vCPUs (AMD EPYC).", "r²SCAN single point with band energies (12 atoms, 36 k-points, bands at 98 k-points): 11 s on 16 vCPUs (AMD EPYC).", "r²SCAN single point with band energies, 2 runs (12 atoms, 36 k-points): 12 s (bands at 25 k-points) and 15 s (bands at 44 k-points) on 4 vCPUs (AMD EPYC).", "r²SCAN+SOC single point with band energies (12 atoms, 36 k-points, with a search for the band edges over many further k-points): 11 s on 16 vCPUs (AMD EPYC).", "Together these used 10 vCPU-minutes."]}}